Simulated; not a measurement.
{"formula": "Cs6SnCl8", "space_group": "R-3", "property": "spin–orbit splittings at the band edges", "method": {"name": "r²SCAN with spin–orbit coupling", "program": "dft", "known_error": "In our tests on 11 semiconductors with no atom heavier than tellurium, r²SCAN's split-off energies were typically 5% under the measured ones (in Carrier and Wei, arXiv:cond-mat/0403409), while its gaps are usually too narrow, and its spin splittings have had only one test against measurement (Sakano et al., arXiv:1205.3005)."}, "notes": ["The bands, and so the gap, were made self-consistent with spin–orbit coupling, with no atom moved.", "The crystal has an inversion, which with time reversal keeps every level twofold, so no band's spins are split.", "The ground state's gap with the coupling is from another run, whose band edges were sought in another way.", "Coordinates of k are in the reciprocal axes of the conventional cell.", "The remaining notes are on the crystal's structure and ground state.", "The gap of a halide in r²SCAN+rVV10 is typically 25 to 35% too narrow, by our tests.", "With spin–orbit coupling a gap in r²SCAN+rVV10 is usually too narrow, so it needn't be nearer the real one than the gap without."], "values": {"r²SCAN_gap_without_the_coupling_eV": 4.2, "r²SCAN_gap_with_the_coupling_eV": 4.05, "valence_top_at": "near k = (0, 0, 1)", "conduction_bottom_at": "near k = (0.17, 0.42, 0.25)", "valence_spin_splitting_meV": 0, "valence_spin_splitting_coefficient_α_eV_Å": 0, "conduction_spin_splitting_meV": 0, "conduction_spin_splitting_coefficient_α_eV_Å": 0}, "structure": {"cell": {"a": 9.893, "c": 19.935}, "sites": [["Cs", "18f", 0.0174, 0.4083, 0.9171], ["Sn", "3a", 0, 0, 0], ["Cl", "6c", 0, 0, 0.3444], ["Cl", "18f", 0.0082, 0.2437, 0.0803]], "relaxed_in": "r²SCAN+rVV10", "starting_structure": "a calculated one from the Alexandria database"}, "ground_state": {"method": "r²SCAN+rVV10", "program": "dft", "energy_above_hull_meV_per_atom": 39, "magnetic_order": "none"}, "notes_on_the_results": {"notes": ["Without the coupling, the conduction edge at the zone-boundary point k = (0, 0, 1.5) has three levels within 302 meV. With it, the second pair of levels there lies 389 meV higher than the first, and the third 564 meV higher. The closest fit to one threefold level has a split-off energy of 394 meV. That doesn't count as a value, since levels so far apart may be unrelated, and fit by chance.", "Without the coupling, the valence edge isn't a threefold level that lies clear of the other bands, so it gets no split-off energy."]}, "run_times": {"this_property": ["r²SCAN single point, 2 runs (15 atoms): 13 s (3×3×3 k-mesh) and 26 s (80 k-points) on 4 vCPUs (Intel Xeon).", "r²SCAN single point with band energies (15 atoms, 3×3×3 k-mesh, bands at 43 k-points): 10 s on 16 vCPUs (Intel Xeon).", "r²SCAN single point with band energies (15 atoms, 3×3×3 k-mesh, bands at 12 k-points): 21 s on 4 vCPUs (Intel Xeon).", "r²SCAN+SOC single point with band energies (15 atoms, 3×3×3 k-mesh, with a search for the band edges over many further k-points): 12 s on 16 vCPUs (Intel Xeon).", "Together these used 9.9 vCPU-minutes."]}}